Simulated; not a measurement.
{"formula": "Nb6FeRh", "space_group": "I4/mmm", "property": "plasma frequency and Fermi velocity", "method": {"name": "r²SCAN", "program": "The DFT code and BoltzTraP2 26.3.1", "known_error": "In our tests on 28 metals, its plasma frequencies missed the measured ones by 13% in the median and were mostly too high, most of all in the magnets Fe and FeSn, at 1.7 and 2.6 times the measured."}, "notes": ["BoltzTraP2 interpolated the bands from 9465 irreducible k-points. The sums over the Fermi surface are at 300 K, without spin–orbit coupling. The plasma frequency is Drude's, unscreened. All electrons are taken to have one mean free path λ, which isn't calculated. Correlations that make electrons heavier are left out.", "These are the figures of the magnetic order that is given, and can change much with that order.", "The remaining notes are on the crystal's structure and ground state.", "r²SCAN puts the magnetic metals Cr, Fe and Co too low in energy beside many of their compounds, so one that has been made can seem unstable, most of all where that element is among its competing phases.", "r²SCAN can give a metal moments that are too large, or that the real one lacks, and can choose the wrong order."], "structure": {"cell": {"a": 4.6, "c": 12.673}, "sites": [["Nb", "4e", 0, 0, 0.2481], ["Nb", "8g", 0, 0.5, 0.1223], ["Fe", "2a", 0, 0, 0], ["Rh", "2b", 0, 0, 0.5]], "relaxed_in": "r²SCAN", "starting_structure": "a calculated one from the Alexandria database"}, "values": {"plasma_frequency_eV": 4.11, "rms_fermi_velocity_1e5_m_per_s": 3.64, "resistivity_times_mean_free_path_1e-16_ohm_m2": 12.6, "lowest_plasma_frequency_eV": 3.38, "highest_plasma_frequency_eV": 4.44, "resistivity_times_mean_free_path_along_best_axis_1e-16_ohm_m2": 11.1, "resistivity_times_mean_free_path_along_worst_axis_1e-16_ohm_m2": 17.4}, "ground_state": {"method": "r²SCAN", "program": "dft", "energy_above_hull_meV_per_atom": 86, "magnetic_order": "antiferromagnetic"}, "notes_on_the_results": {"notes": ["The plasma frequency is 4.44 eV in the ab plane and 3.38 along c, with a root mean square of 4.11. On their own k-mesh, these sums have 0.82 states per eV and atom at the Fermi level.", "The resistivity times λ is 11.1 × 10⁻¹⁶ Ω m² in the ab plane and 17.4 along c, with a harmonic mean of 12.6."]}, "run_times": {"this_property": ["r²SCAN single point with band energies, 48 runs (16 atoms, 324 k-points, spin-polarised): from 20 s (bands at 40 k-points) to 3.3 min (bands at 395 k-points) on 16 vCPUs, summing to 58 min.", "BoltzTraP2, band interpolation and Boltzmann transport, 5 runs (16 atoms, 22 bands): from 5 s (40 irreducible k-points) to 17 s (1,245 irreducible k-points) on 4 vCPUs (AMD EPYC), summing to 45 s.", "BoltzTraP2, band interpolation and Boltzmann transport, 2 runs (16 atoms, 22 bands): 75 s (3,465 irreducible k-points) and 7.8 min (9,465 irreducible k-points) on 32 vCPUs.", "Together these used 20 vCPU-hours."]}}